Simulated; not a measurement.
{"formula": "NaPt3O4", "space_group": "Pm-3n", "property": "orbital make-up of the electronic states", "method": {"name": "r²SCAN, with Löwdin's projections of the states", "program": "our DFT code", "known_error": "In our tests on 61 crystals, our DFT code and VASP agreed within 0.05 eV on a centre and 1 point on a share nine times in ten, but another choice of orbitals often changes a share by 10 to 60% of itself, and typically moves a centre by 0.1 eV, or by 0.3 for an early metal's d and 0.7 for a metal's p."}, "notes": ["Our DFT code projects the states on free atoms' orbitals, made orthogonal by Löwdin's method, and our own script averages over energy, so counts and shares are approximate.", "A shell's centre is the mean energy of the middle 80% of its filled states, over all its element's atoms, and its marks are the means around their 10% and 90% points. Its count includes its share of the bonds, so a formally empty shell has one too.", "What a shell has below the lowest energy that is counted, as in the 2s bands of N, O and F, is left out, so its count can be short.", "Energies are from the Fermi level, and states are counted down to −12 eV. A shell may have gaps between its marks, so its centre is a mean and needn't be a level. Weight in a distant band can pull a mark far out, and the centre too.", "Densities of states are of both spins, and are converged to about 5%, except beside narrow peaks and in dips. Those at the Fermi level are averaged over about 0.1 eV, so beside a steep edge they take in its tail.", "The rest of the states lies in shells that aren't named, such as most elements' outer s, or in no orbital, as between the atoms. Most metals' empty p shells aren't projected on, so their neighbours' counts and shares take in part of that weight.", "These states are calculated without spin–orbit coupling, which would split Pt 5d."], "structure": {"cell": {"a": 5.701}, "sites": [["Na", "2a", 0, 0, 0], ["Pt", "6c", 0.25, 0, 0.5], ["O", "8e", 0.25, 0.25, 0.25]], "relaxed_in": "r²SCAN", "starting_structure": "a measured one from the Crystallography Open Database"}, "values": {"filled_shells": {"Pt 5d": {"electrons_per_atom": 8.2, "centre_eV": -3.48, "lower_mark_eV": -7.4, "upper_mark_eV": -1.0}, "O 2p": {"electrons_per_atom": 5.0, "centre_eV": -5.29, "lower_mark_eV": -8.1, "upper_mark_eV": -1.3}}, "states_at_the_fermi_level_per_eV_per_atom": 0.13, "mean_states_per_eV_per_atom_in_ranges_from_the_fermi_level": {"−1.5 to 0 eV": 0.72, "−0.3 to 0 eV": 0.12, "0 to 0.3 eV": 0.18, "0 to 1.5 eV": 0.15}, "shares_at_the_fermi_level_percent": {"Pt 5d": 76, "O 2p": 11, "the rest": 13}, "states_at_the_fermi_level_per_eV_per_atom_of_its_element": {"Pt 5d": 0.27, "O 2p": 0.03}}, "ground_state": {"method": "r²SCAN", "program": "our DFT code", "energy_above_hull_meV_per_atom": 0, "magnetic_order": "none"}, "notes_on_the_results": {"notes": ["Within 1.5 eV of the Fermi level the density of states, per eV and atom and averaged over about 0.1 eV, is highest (1.57) at −1.20 eV. It stays above half of that from −1.48 to −0.83 eV. Within 1.5 eV of the Fermi level it is lowest (0.055) at +0.95 eV."]}, "run_times": {"this_property": ["Our DFT code, r²SCAN single point with density of states (16 atoms, 6×6×6 k-mesh, 12×12×12 k-mesh for the density of states): 12 s on 16 vCPUs (AMD EPYC)."]}}